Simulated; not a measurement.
{"formula": "Li2ZnSn", "space_group": "Fm-3m", "property": "relaxed structure and formation energy", "method": {"name": "r²SCAN", "program": "dft", "known_error": "On alloys and other crystals with few anions or none in our tests, it missed measured formation enthalpies by 0.05 eV per atom and volumes by 1.5% on average. Its competing phases and elements may have used any of our builds. Put on one zero, their energies agreed within 0.13 meV per atom in nine of ten, but about one magnetic run in fifty ended in another state."}, "notes": ["A learned potential took the relaxation's first steps, and DFT finished it. No distortion of lower symmetry was looked for, except any that an order of spins or orbitals brings, so the crystal may be unstable against one.", "The values with spin–orbit coupling rest on a further run, with no atom moved. All the others leave it out.", "The hull is built from a list of measured and predicted phases of these elements, in the same method. Most of those were relaxed by a learned potential and then loosely by DFT, which in a few left the potential's cell as it was.", "The states at the Fermi level are averaged over about 0.1 eV.", "The formation energy is relative to bcc Li, hcp Zn and grey Sn.", "A real form can lie above another if it is made at high pressure or temperature. DFT can also misrank two forms, as r²SCAN puts rutile above anatase, and hcp Co above bcc.", "r²SCAN puts grey tin, the reference for Sn, about 0.1 eV per atom too far below white tin, the metal (against the real difference in Mehl et al., arXiv:2010.07168). So a metal's formation energy can be about 0.1 eV too high for each Sn atom, as our fit to measured intermetallics also finds, with a wide scatter. That changes its energy above the hull only where elemental Sn is a competing phase."], "caution": "Some of these results are doubtful; see the notes after them.", "structure": {"cell": {"a": 6.444}, "sites": [["Li", "8c", 0.25, 0.25, 0.25], ["Zn", "4a", 0, 0, 0], ["Sn", "4b", 0.5, 0.5, 0.5]], "relaxed_in": "r²SCAN", "before_relaxation": {"source": "a calculated one from the Materials Project", "space_group": "Fm-3m", "cell": {"a": 6.506}, "sites": [["Li", "8c", 0.25, 0.25, 0.25], ["Zn", "4a", 0, 0, 0], ["Sn", "4b", 0.5, 0.5, 0.5]]}}, "values": {"formation_energy_eV_per_atom": -0.255, "energy_above_hull_meV_per_atom": 112, "cohesive_energy_eV_per_atom": 2.23, "band_gap_eV": 0.0, "states_at_fermi_level_per_eV_per_atom": 0.27, "unenhanced_sommerfeld_coefficient_mJ_per_K2_per_mol_of_atoms": 0.64, "density_g_per_cm3": 4.91, "volume_Å3_per_atom": 16.72, "magnetic_order": "none", "formation_energy_with_spin_orbit_eV_per_atom": -0.257, "band_gap_with_spin_orbit_eV": 0.0, "states_at_fermi_level_with_spin_orbit_per_eV_per_atom": 0.25, "dimensions_of_bonding": 3, "is_polar": false, "nearest_neighbours_Å": {"Li–Sn": 2.79, "Li–Zn": 2.79}, "neighbours": {"Li": "4 Zn at 2.79 Å, 4 Sn at 2.79 Å and 6 Li at 3.22 Å", "Zn": "8 Li at 2.79 Å and 6 Sn at 3.22 Å", "Sn": "8 Li at 2.79 Å and 6 Zn at 3.22 Å"}, "lowest_mixture_of_other_formulas": [{"formula": "Li7Zn4Sn4", "space_group": "Amm2", "share_of_atoms": 0.625, "formation_energy_eV_per_atom": -0.359, "structure_is_from": "our own calculations"}, {"formula": "Li5Zn2Sn2", "space_group": "P-3m1", "share_of_atoms": 0.375, "formation_energy_eV_per_atom": -0.38, "structure_is_from": "our own calculations"}], "energy_above_that_mixture_meV_per_atom": 112}, "measured": ["Measured: volume 18.38 Å³/atom (diffraction)."], "notes_on_the_results": {"notes": ["In a separate calculation of its elastic constants at 0 K, a strain lowered the structure's energy, so it came out mechanically unstable. These values are for it undistorted.", "Another structure of this formula, one from the Materials Project in space group F-43m, lies 101 meV per atom below the crystal. That structure has a formation energy of −0.356 eV per atom and 16.8 Å³ per atom, and is listed with 4 atoms in its primitive cell. On its own mesh of k-points, that structure's gap is 0.1 eV in r²SCAN (a full calculation, which looks between those k-points, may find it up to 1 eV narrower, or closed).", "The relaxed crystal is itself among the listed phases, one from the Materials Project, and the Materials Project or the COD lists a sample in its space group.", "No moments survive from a start with parallel spins. The first, coarse run had moments, which died in the relaxation."]}, "run_times": {"relaxation_and_ground_state": ["The learned potential PET-MAD, first guess at the structure, which DFT may not use (4 atoms): 11 s on 4 vCPUs (AMD EPYC).", "r²SCAN single point, 3 runs (4 atoms): from 6 s (5×5×5 k-mesh, spin-polarised) to 6 s (8×8×8 k-mesh, light settings) on 4 vCPUs (AMD EPYC), summing to 18 s.", "r²SCAN relaxation, 3 runs (4 atoms, 4 steps): from 8 s (15×15×15 k-mesh) to 10 s (8×8×8 k-mesh, spin-polarised) on 4 vCPUs (AMD EPYC), summing to 27 s.", "r²SCAN single point with band energies (4 atoms, 9×9×9 k-mesh, bands at 132 k-points): 5 s on 4 vCPUs (AMD EPYC).", "r²SCAN single point with density of states (4 atoms, 13×13×13 k-mesh): 8 s on 4 vCPUs (AMD EPYC).", "r²SCAN+SOC single point with density of states (4 atoms, 13×13×13 k-mesh): 8 s on 16 vCPUs (AMD EPYC).", "Together these used 6.7 vCPU-minutes."]}}